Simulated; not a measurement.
{"formula": "Ti3VS8", "space_group": "R-3m", "property": "magnetic moments under pressure", "method": {"name": "r²SCAN+rVV10, from cells of slightly less and more volume with the shape and atoms relaxed, at 0 K", "program": "dft", "known_error": "In our tests of r²SCAN on three strongly magnetic metals, the net moment's fall with pressure was within 12% of the measured one in two of them, but three times too small in YFe₂, and in 29 crystals whose d ln m/d ln V was 1 or more, another meta-GGA found no magnetic order in half, and typically differed by a factor of two in the rest."}, "notes": ["Its molecules, chains or layers are only weakly bound to one another, so the modulus, and any slope per GPa, is rough.", "The remaining notes are on the crystal's structure and ground state.", "Without a U, r²SCAN+rVV10 can turn an insulating sulfide or selenide with moments into a metal, as r²SCAN did GaV₄S₈ in our tests, though most such metals had no gap in HSE06 either.", "r²SCAN+rVV10 can give a metal moments that are too large, or that the real one lacks, and can choose the wrong order."], "caution": "The crystal's structure or ground state is in some doubt; see the notes after the results.", "values": {"log_moment_slope_with_log_volume": 0.45, "hydrostatic_bulk_modulus_GPa": 31.4}, "structure": {"cell": {"a": 6.733, "c": 17.822}, "sites": [["Ti", "9d", 0.5, 0, 0.5], ["V", "3b", 0, 0, 0.5], ["S", "6c", 0, 0, 0.2468], ["S", "18h", 0.1645, 0.8355, 0.5793]], "relaxed_in": "r²SCAN+rVV10", "starting_structure": "a calculated one from the Alexandria database"}, "ground_state": {"method": "r²SCAN+rVV10", "program": "dft", "energy_above_hull_meV_per_atom": 36, "magnetic_order": "antiferromagnetic", "kind_of_order_is_decided_in_this_method": false}, "notes_on_the_results": {"notes": ["With 2% less and more volume (steps of 0.02 in ln V), and the shape and atoms relaxed, in the same magnetic order, the pressure changes by +0.71 and −0.55 GPa, which is a bulk modulus of 31.4 GPa. Each 1% of volume changes a by 0.15% and c by 0.71%.", "The integral of the spin density's size, which is 0.15 μB per atom, changes by −1.06% when squeezed and by +0.74% when stretched, so d ln m/d ln V is 0.45.", "The remaining notes are on the crystal's structure and ground state.", "The crystal's relaxation began in space group C2/m with 12 atoms in the primitive cell, and ended within 0.03 Å of the higher symmetry of space group R-3m.", "The magnetic order is undecided, since the lowest states are too close to rank with confidence."]}, "run_times": {"this_property": ["r²SCAN+rVV10 relaxation in a fixed cell, 9 runs (24 atoms, 192 k-points, spin-polarised): from 54 s (2 steps) to 12 min (4 steps) on 16 vCPUs (Intel Xeon), summing to 28 min."]}}